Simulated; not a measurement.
{"formula": "CuRhBr6", "space_group": "C2/m", "property": "magnetic ground state among collinear orders", "method": {"name": "r²SCAN+rVV10", "program": "dft", "known_error": "On oxides and halides that come out as metals without a U in our tests, it told rightly whether a magnet has a net moment or is an antiferromagnet in 25 of 44, and gave moments to 32 of 38 that have no magnetic order. Its competing phases and elements may have used any of our builds. Put on one zero, their energies agreed within 0.13 meV per atom in nine of ten, but about one magnetic run in fifty ended in another state."}, "notes": ["The moments are spins alone, and a site's is that within a sphere whose radius is about 0.4 of its atom's shortest bond.", "A label such as Br1 counts that element's sites, in the structure's order.", "r²SCAN binds monovalent Cu in halides too weakly against divalent Cu and the metal, by 0.3 to 0.5 eV for each Cu atom in our tests against measurement. So it makes the real CuCl, CuBr and CuI unstable, and halides with less Cu too stable.", "Without a U, r²SCAN+rVV10 can turn an insulating oxide or halide with moments into a metal.", "r²SCAN+rVV10 can give a metal moments that are too large, or that the real one lacks, and can choose the wrong order."], "caution": "Some of these results are doubtful; see the notes after them.", "values": {"magnetic_order": "antiferromagnetic", "kind_of_order_is_decided_in_this_method": false, "net_moment_μB_per_formula_unit": 0.0, "site_moments_μB": {"Cu": [0.41, -0.41], "Rh": [0.1, -0.1], "Br1": [0.06, -0.06], "Br2": [0.07, -0.07]}, "list_of_orders": [{"order": "the ground state's order (spins opposed in all of the Cu–Cu pairs at 6.22 Å and none at 6.52 Å)", "energy_meV_per_magnetic_atom": -1.2}, {"order": "parallel spins", "energy_meV_per_magnetic_atom": 0}, {"order": "spins opposed in all of the Cu–Cu pairs at 6.22 Å and half at 6.52 Å", "energy_meV_per_magnetic_atom": 2.7}]}, "structure": {"cell": {"a": 6.509, "b": 10.686, "c": 6.503, "beta": 114.49}, "sites": [["Cu", "2a", 0, 0, 0], ["Rh", "2d", 0, 0.5, 0.5], ["Br", "4i", 0.2806, 0, 0.7288], ["Br", "8j", 0.239, 0.158, 0.2448]], "relaxed_in": "r²SCAN+rVV10", "starting_structure": "a calculated one from the Alexandria database"}, "ground_state": {"method": "r²SCAN+rVV10", "program": "dft", "energy_above_hull_meV_per_atom": 73}, "notes_on_the_results": {"notes": ["By their coarse meshes of k-points, the list's energies can be several meV off.", "The magnetic order is undecided, since the lowest states are too close to rank with confidence. One of them has a net moment of 0.5 μB per formula unit, and the values are for another. Spins are opposed in all of the Cu–Cu pairs at 6.26 Å and in none at 6.51 Å. The spins form alternating (010) layers, 5.3 Å apart.", "This is the lowest state found from 16 collinear starts. The list's distances and energies, per Cu, are from rougher runs with fewer k-points, on the structure relaxed from parallel spins. With the two compared states relaxed and with the full k-points, this state lies 1.2 meV per Cu below parallel spins. The list leaves out further states, from +5.6 up."]}}